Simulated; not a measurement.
{"formula": "NaI", "space_group": "Fm-3m", "property": "an insulator's onset of absorption, refractive index and limiting solar efficiency", "method": {"name": "an absorption spectrum, starting from the crystal as relaxed in r²SCAN+rVV10", "program": "dft", "settings": {"gap": "own", "wavelength": 589, "thickness": 500}, "run_in": "r²SCAN+rVV10", "by_quantity": ["optical gap: r²SCAN+rVV10 with independent particles and r²SCAN+rVV10's gap, where absorption reaches 1 per μm", "birefringence: r²SCAN+rVV10 with independent particles and r²SCAN+rVV10's gap, at 589 nm; in size", "birefringence: r²SCAN+rVV10 with independent particles and r²SCAN+rVV10's gap, at long wavelengths; in size", "electronic permittivity: r²SCAN+rVV10 with independent particles and r²SCAN+rVV10's gap", "refractive index: r²SCAN+rVV10 with independent particles and r²SCAN+rVV10's gap, at 589 nm", "refractive index: r²SCAN+rVV10 with independent particles and r²SCAN+rVV10's gap, at long wavelengths"], "in_general": "Direct transitions are summed as independent particles, usually on r²SCAN's bands, and all are moved by one shift, to the chosen method's least direct gap. Excitons, local fields, phonons and spin–orbit coupling are left out. Abbe numbers are typically a quarter too high, and absorption near the edge is often only half the measured. The DFT code gives the shifted dielectric function and the gap's transitions, from few k-points, since it interpolates by k·p theory. Our own scripts work out the absorption, indices, Kane energy and a film's limiting efficiency under NREL's ASTM G173 spectrum."}, "values": {"photon_energy_at_which_absorption_reaches_1_per_μm_in_eV": 4.48, "height_of_the_onset_of_absorption_above_the_band_gap_in_eV": 0.02, "Kane_energy_of_the_transition_across_the_least_direct_gap_in_eV": 11.68, "spread_of_the_onset_of_absorption_between_polarisations_in_eV": 0, "absorption_coefficient_at_589_nm_in_per_μm": 0, "limiting_solar_efficiency_of_a_film_500_nm_thick_in_%": 0, "refractive_index_at_589_nm": 1.93, "refractive_index_at_589_nm_if_that_lies_below_the_direct_gap": 1.93, "long-wave_refractive_index_by_independent_particles": 1.87, "electronic_permittivity_by_independent_particles": 3.52, "birefringence_at_589_nm": 0, "birefringence_at_589_nm_if_that_lies_below_the_direct_gap": 0, "long-wave_birefringence_by_independent_particles": 0, "Abbe_number": 22.9}, "structure": {"cell": {"a": 6.397}, "sites": [["Na", "4a", 0, 0, 0], ["I", "4b", 0.5, 0.5, 0.5]], "relaxed_in": "r²SCAN+rVV10", "starting_structure": "a measured one from the Crystallography Open Database"}, "notes_on_the_results": {"notes": ["Optical spectrum by independent particles, in the DFT code with r²SCAN+rVV10, without excitons, local fields, phonons or spin–orbit coupling. The least direct gap is the same as in r²SCAN+rVV10, 4.46 eV. That is also its band gap.", "The transition across r²SCAN+rVV10's least direct gap, at Γ, is allowed: its Kane energy 2|p|²/m is 11.68 eV, as a mean over polarisations. That is summed over the 3 transitions within about 0.03 eV of the lowest.", "Averaged over polarisations, absorption reaches 1 per μm (10⁴ cm⁻¹) at 4.48 eV, which is 0.02 eV above the band gap of 4.46 eV, and 10 per μm at 5.45 eV. At 589 nm (2.10 eV) there is none.", "Up to 11 eV, the mean ε₂ has peaks of 9.9 at 6.8 eV and 7.2 at 8.2 eV.", "With the ions held, the mean permittivity is 3.52 in the static limit, for a long-wave index of 1.87. At 589 nm the refractive index is 1.93. The index rises by 0.0407 from 656 to 486 nm, for an Abbe number of 22.9.", "So wide a gap takes little sunlight: a film 500 nm thick would have a limiting efficiency of 0.0%."]}, "run_times": {"this_calculation": ["r²SCAN+rVV10 single point with independent-particle optics, 2 runs (2 atoms, 6×6×6 k-mesh): 4 s (1 k-point for the optics, 7 empty bands) and 7 s (13 empty bands) on 4 vCPUs (Intel Xeon)."]}}